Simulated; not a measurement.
{"formula": "Cu2NiGaS4", "space_group": "I-42m", "property": "magnetic ground state among collinear orders", "method": {"name": "r²SCAN", "program": "dft", "known_error": "On metals of V to Ni other than oxides and halides in our tests, it told rightly whether a magnet has a net moment or is an antiferromagnet in 82 of 96, made strong magnets' net moments 14% too large on average, and gave moments to 13 of 22 that have no magnetic order. Its competing phases and elements may have used any of our builds. Put on one zero, their energies agreed within 0.13 meV per atom in nine of ten, but about one magnetic run in fifty ended in another state."}, "notes": ["The moments are spins alone, and a site's is that within a sphere whose radius is about 0.4 of its atom's shortest bond.", "Plain r²SCAN's moments in the antiferromagnetic metals that we tested were about right where the measured ones are large, but 1 to 2 μB too high where those are about 2 μB or less. Plain r²SCAN also gives moments, small or large, to many metals that have no magnetic order.", "Without a U, r²SCAN can turn an insulating sulfide or selenide with moments into a metal, as r²SCAN did GaV₄S₈ in our tests, though most such metals had no gap in HSE06 either."], "caution": "Some of these results are doubtful; see the notes after them.", "values": {"magnetic_order": "antiferromagnetic", "kind_of_order_is_decided_in_this_method": true, "net_moment_μB_per_formula_unit": 0.0, "site_moments_μB": {"Cu": [0.05, -0.05, 0.0], "Ni": [1.24, -1.24], "S": [0.08, -0.08]}, "list_of_orders_from_another_structure_or_filling": [{"order": "the ground state's order (spins opposed in 1/4 of the Ni–Ni pairs at 5.23 Å and 3/4 at 6.40 Å)", "energy_meV_per_magnetic_atom": -88}, {"order": "spins opposed in half of the Ni–Ni pairs at 5.23 Å and 3/4 at 6.40 Å", "energy_meV_per_magnetic_atom": -85}, {"order": "spins opposed in none of the Ni–Ni pairs at 5.23 Å and all at 6.40 Å", "energy_meV_per_magnetic_atom": -83}, {"order": "spins opposed in half of the Ni–Ni pairs at 5.23 Å and half at 6.40 Å", "energy_meV_per_magnetic_atom": -81}, {"order": "spins opposed in all of the Ni–Ni pairs at 5.23 Å and half at 6.40 Å", "energy_meV_per_magnetic_atom": -47}, {"order": "parallel spins", "energy_meV_per_magnetic_atom": 0}]}, "structure": {"cell": {"a": 5.228, "c": 10.457}, "sites": [["Cu", "4d", 0, 0.5, 0.25], ["Ni", "2a", 0, 0, 0], ["Ga", "2b", 0, 0, 0.5], ["S", "8i", 0.245, 0.245, 0.1246]], "relaxed_in": "r²SCAN", "starting_structure": "a calculated one from the Alexandria database"}, "ground_state": {"method": "r²SCAN", "program": "dft", "energy_above_hull_meV_per_atom": 27}, "notes_on_the_results": {"notes": ["By their coarse meshes of k-points, the list's energies can be several meV off.", "Spins are opposed in 1/4 of the Ni–Ni pairs at 5.23 Å and in 3/4 at 6.40 Å.", "This is the lowest state found from nine collinear starts. The list's distances and energies, per Ni, are from rougher runs with fewer k-points, on the structure to which parallel spins first relaxed. With the two compared states relaxed and with the full k-points, this state lies 12.6 meV per Ni below parallel spins. The list leaves out the state without moments, which lies at +208.", "Parallel spins gain 77 meV per Ni on leaving the crystal's symmetry, under which the electrons share a degenerate level's orbitals equally. That comes from filling some of those orbitals rather than others, together with the distortion, and mostly from the filling if the atoms hardly move. The comparison of the orders allows for it.", "In its magnetic order, a distortion shifts atoms by up to 0.09 Å, which is averaged out in the structure that is given.", "The list is from before parallel spins gained 77 meV per Ni, so its differences hold much of that gain, and aren't couplings of the spins."]}}